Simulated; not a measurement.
{"formula": "CoRu2Al3", "space_group": "P4/mmm", "property": "altermagnetism and spin splitting", "method": {"name": "r²SCAN", "program": "dft", "known_error": "Its classing of a given order agreed with a second analysis for all 137 antiferromagnets in our tests, so it is as sure as the calculated order and structure."}, "notes": ["In the calculated order, spins are opposed in half of the Co–Co pairs at 2.95 Å and in all at 4.17 Å. The real crystal's pattern can be another.", "The remaining notes are on the crystal's structure and ground state.", "r²SCAN puts the magnetic metals Cr, Fe and Co too low in energy beside many of their compounds, so one that has been made can seem unstable, most of all where that element is among its competing phases.", "r²SCAN can give a metal moments that are too large, or that the real one lacks, and can choose the wrong order."], "caution": "The crystal's structure or ground state is in some doubt; see the notes after the results.", "values": {"is_altermagnet": false, "largest_spin_moment_within_a_sphere_μB": 0.72}, "structure": {"cell": {"a": 2.945, "c": 8.796}, "sites": [["Co", "1a", 0, 0, 0], ["Ru", "2g", 0, 0, 0.327], ["Al", "1d", 0.5, 0.5, 0.5], ["Al", "2h", 0.5, 0.5, 0.1594]], "relaxed_in": "r²SCAN", "starting_structure": "a calculated one from the Alexandria database"}, "ground_state": {"method": "r²SCAN", "program": "dft", "energy_above_hull_meV_per_atom": 22, "magnetic_order": "antiferromagnetic"}, "notes_on_the_results": {"notes": ["It isn't an altermagnet, since a translation takes one spin's atoms to the other's, which makes the two spins' bands the same at every k-point. None of the orders that were searched is one.", "The remaining notes are on the crystal's structure and ground state.", "Another structure of this formula, one built by analogy with a form of NiRu₂Al₃, in space group Cmmm, lies 8 meV per atom below the crystal.", "In its magnetic order, a distortion strains the crystal by up to 0.4%, which is averaged out in the structure that is given."]}}